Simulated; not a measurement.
{"formula": "InNpO4", "space_group": "Cmmm", "property": "relaxed structure and formation energy", "method": {"name": "r²SCAN", "program": "dft", "known_error": "On compounds of Pa to Cm in our tests, with or without rVV10, it missed over 50 measured formation enthalpies by 0.07 to 0.08 eV per atom and 147 volumes by 2.2% on average."}, "notes": ["A learned potential took the relaxation's first steps, and DFT finished it. No distortion of lower symmetry was looked for, except any that an order of spins or orbitals brings, so the crystal may be unstable against one.", "The values with spin–orbit coupling rest on a further run, with no atom moved and the spins started along c. All the others leave it out. With Pa to Cm we haven't tested the coupling's effect on the formation energy against measurement, and it can differ much between functionals and between programs.", "The hull is built from a list of measured and predicted phases of these elements, in the same method. Most of those were relaxed by a learned potential and then loosely by DFT, which in a few left the potential's cell as it was.", "In our tests the cohesive energies of Th to Cm missed by up to 1 eV per atom.", "A label such as O1 counts that element's sites, in the structure's order.", "The formation energy is relative to tetragonal In, α-Np and O₂ molecules.", "A partly filled 5f shell has several states in r²SCAN, and a calculation can end in one that is up to 0.1 eV per atom above the lowest, with another gap and another ranking of the magnetic orders.", "The moments on neptunium are the spins alone, without the orbital moment, which opposes the spin and is usually as large or larger. The real moments on neptunium, and their order, may be quite different, or they may vanish.", "Neptunium has no stable isotope, so this crystal is radioactive.", "Its gap is called direct or indirect in the zone of the magnetic cell, which is twice as large as the crystal's primitive cell and folds its bands. r²SCAN puts the filled 5f levels of neptunium too high and the empty ones too low, so the real gap may be much wider than r²SCAN's, as it was by 1.5 to 2 eV in our tests of three dioxides.", "r²SCAN can choose the wrong magnetic order, or give one to a crystal that really has none."], "caution": "Some of these results are doubtful; see the notes after them.", "values": {"formation_energy_eV_per_atom": -2.667, "energy_above_hull_meV_per_atom": 37, "cohesive_energy_eV_per_atom": 5.69, "band_gap_eV": 0.89, "gap_is_direct": false, "least_direct_gap_eV": 1.04, "density_g_per_cm3": 8.38, "volume_Å3_per_atom": 13.73, "magnetic_order": "antiferromagnetic", "kind_of_order_is_decided_in_this_method": true, "net_moment_μB_per_formula_unit": 0.0, "formation_energy_with_spin_orbit_eV_per_atom": -2.695, "band_gap_with_spin_orbit_eV": 0.83, "dimensions_of_bonding": 3, "is_polar": false, "nearest_neighbours_Å": {"Np–O": 2.05, "In–O": 2.12}, "neighbours": {"In": "6 O (2 at 2.12 and 4 at 2.21 Å) [InO₆ octahedron, angles 76 to 104°]", "Np": "6 O (2 at 2.05 and 4 at 2.19 Å) [NpO₆ octahedron, angles 75 to 105°]", "O1": "1 Np at 2.05 Å and 2 In at 2.21 Å", "O2": "1 In at 2.12 Å and 2 Np at 2.19 Å"}, "shortest_distances_of_other_pairs_Å": {"In–In": 3.49, "Np–Np": 3.49, "In–Np": 3.84}, "lowest_mixture_of_other_formulas": [{"formula": "Np2O5", "space_group": "C2/c", "share_of_atoms": 0.583, "formation_energy_eV_per_atom": -3.315, "structure_is_from": "the Materials Project"}, {"formula": "In2O3", "space_group": "Ia-3", "share_of_atoms": 0.417, "formation_energy_eV_per_atom": -1.851, "structure_is_from": "the Materials Project"}], "energy_above_that_mixture_meV_per_atom": 37}, "structure": {"cell": {"a": 6.832, "b": 6.907, "c": 3.492}, "sites": [["In", "2a", 0, 0, 0], ["Np", "2c", 0.5, 0, 0.5], ["O", "4h", 0.1994, 0, 0.5], ["O", "4i", 0, 0.3074, 0]], "relaxed_in": "r²SCAN", "before_relaxation": {"source": "a calculated one from the Alexandria database", "space_group": "Cmmm", "cell": {"a": 6.952, "b": 7.049, "c": 3.464}, "sites": [["In", "2a", 0, 0, 0], ["Np", "2c", 0.5, 0, 0.5], ["O", "4h", 0.2001, 0, 0.5], ["O", "4i", 0, 0.3107, 0]]}}, "notes_on_the_results": {"notes": ["Through its 6 O, In shares edges with 2 In, and corners with 8 Np. Through its 6 O, Np shares edges with 2 Np, and corners with 8 In.", "Another structure of this formula, one built by analogy with a form of InPaO₄, in space group I4_1/amd, lies 94 meV per atom above the crystal.", "In its magnetic order, a distortion strains the crystal by up to 0.7% and shifts atoms by up to 0.07 Å, which is averaged out in the structure that is given."]}, "run_times": {"relaxation_and_ground_state": ["The learned potential PET-OMat, first guess at the structure, which DFT may not use (6 atoms): 7 s on 4 vCPUs (AMD EPYC).", "r²SCAN single point, 13 runs: from 10 s (6 atoms, 216 k-points, light settings) to 2.4 min (6 atoms, 1,000 k-points, spin-polarised) on 4 vCPUs (Intel Xeon), summing to 9.5 min.", "r²SCAN single point, 13 runs (spin-polarised): from 13 s (12 atoms, 224 k-points) to 3.5 min (24 atoms, 96 k-points, light settings) on 16 vCPUs, summing to 9.6 min.", "r²SCAN relaxation (6 atoms, 216 k-points, spin-polarised, 9 steps): 2.5 min on 4 vCPUs (Intel Xeon).", "r²SCAN relaxation, 3 runs (spin-polarised): from 33 s (6 atoms, 448 k-points, 2 steps) to 2.5 min (12 atoms, 120 k-points, 10 steps) on 16 vCPUs (Intel Xeon), summing to 3.8 min.", "r²SCAN single point with band energies, 2 runs (12 atoms, 224 k-points, spin-polarised): 38 s (bands at 35 k-points) and 40 s (bands at 190 k-points) on 16 vCPUs (Intel Xeon).", "r²SCAN single point with band energies (12 atoms, 72 k-points, bands at 15 k-points, spin-polarised): 74 s on 4 vCPUs (Intel Xeon).", "r²SCAN+SOC single point with band energies (12 atoms, 72 k-points, bands at 15 k-points): 2.0 min on 16 vCPUs (Intel Xeon).", "Together these used 5.3 vCPU-hours."]}}